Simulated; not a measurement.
{"formula": "Ba3Zn8Ga3", "space_group": "C2/m", "property": "relaxed structure and formation energy", "method": {"name": "r²SCAN", "program": "dft", "known_error": "On alloys and other crystals with few anions or none in our tests, it missed measured formation enthalpies by 0.05 eV per atom and volumes by 1.5% on average. Its competing phases and elements may have used any of our builds. Put on one zero, their energies agreed within 0.13 meV per atom in nine of ten, but about one magnetic run in fifty ended in another state."}, "notes": ["A learned potential took the relaxation's first steps, and DFT finished it. No distortion of lower symmetry was looked for, except any that an order of spins or orbitals brings, so the crystal may be unstable against one.", "The hull is built from a list of measured and predicted phases of these elements, in the same method. Most of those were relaxed by a learned potential and then loosely by DFT, which in a few left the potential's cell as it was.", "The states at the Fermi level are averaged over about 0.1 eV.", "A label such as Ba1 counts that element's sites, in the structure's order.", "The formation energy is relative to bcc Ba, hcp Zn and α-Ga.", "Our list of phases has no other structure of this formula, so none was compared."], "structure": {"cell": {"a": 16.811, "b": 4.352, "c": 11.479, "beta": 131.29}, "sites": [["Ba", "2a", 0, 0, 0], ["Ba", "4i", 0.2933, 0, 0.2932], ["Zn", "4i", 0.1048, 0, 0.3996], ["Zn", "4i", 0.1122, 0, 0.8213], ["Zn", "4i", 0.3098, 0, 0.6021], ["Zn", "4i", 0.4989, 0, 0.2828], ["Ga", "2c", 0, 0, 0.5], ["Ga", "4i", 0.3193, 0, 1.0014]], "relaxed_in": "r²SCAN", "before_relaxation": {"source": "a calculated one from the Alexandria database", "space_group": "C2/m", "cell": {"a": 17.107, "b": 4.419, "c": 11.416, "beta": 130.92}, "sites": [["Ba", "2a", 0, 0, 0], ["Ba", "4i", 0.2968, 0, 0.2964], ["Zn", "4i", 0.1071, 0, 0.3982], ["Zn", "4i", 0.1144, 0, 0.8269], ["Zn", "4i", 0.3133, 0, 0.6142], ["Zn", "4i", 0.4991, 0, 0.2871], ["Ga", "2c", 0, 0, 0.5], ["Ga", "4i", 0.3211, 0, 0.9982]]}}, "values": {"formation_energy_eV_per_atom": -0.268, "energy_above_hull_meV_per_atom": 91, "cohesive_energy_eV_per_atom": 2.15, "band_gap_eV": 0.0, "states_at_fermi_level_per_eV_per_atom": 0.39, "unenhanced_sommerfeld_coefficient_mJ_per_K2_per_mol_of_atoms": 0.92, "density_g_per_cm3": 6.02, "volume_Å3_per_atom": 22.53, "magnetic_order": "none", "dimensions_of_bonding": 3, "is_polar": false, "nearest_neighbours_Å": {"Zn–Zn": 2.55, "Zn–Ga": 2.58, "Ba–Ga": 3.36, "Ba–Zn": 3.37}, "neighbours": {"Ba1": "12 Zn at 3.59 to 4.07 Å, 4 Ba (2 at 3.71 and 2 at 4.35 Å) and 4 Ga at 3.75 Å", "Ba2": "5 Ga (2 at 3.36, 2 at 3.40 and 1 at 3.65 Å), 9 Zn at 3.37 to 3.67 Å and 1 Ba at 3.71 Å", "Zn1": "6 Zn at 2.56 to 2.74 Å, 1 Ga at 2.67 Å and 3 Ba (2 at 3.48 and 1 at 3.67 Å)", "Zn2": "3 Zn (2 at 2.59 and 1 at 2.74 Å), 4 Ga (1 at 2.63, 2 at 2.67 and 1 at 2.82 Å) and 3 Ba (2 at 3.43 and 1 at 3.59 Å)", "Zn3": "6 Zn at 2.55 to 2.84 Å and 5 Ba (1 at 3.37, 2 at 3.45 and 2 at 4.07 Å)", "Zn4": "5 Zn (1 at 2.55, 2 at 2.56 and 2 at 2.59 Å), 3 Ga (1 at 2.58 and 2 at 3.30 Å) and 4 Ba (1 at 3.53, 1 at 3.67 and 2 at 3.92 Å)", "Ga1": "8 Zn (2 at 2.67, 2 at 2.82 and 4 at 3.30 Å) and 4 Ba at 3.40 Å", "Ga2": "4 Zn (1 at 2.58, 1 at 2.63 and 2 at 2.67 Å), 2 Ga at 3.17 Å and 5 Ba (2 at 3.36, 1 at 3.65 and 2 at 3.75 Å)"}, "lowest_mixture_of_other_formulas": [{"formula": "BaZn5", "space_group": "Cmcm", "share_of_atoms": 0.616, "formation_energy_eV_per_atom": -0.26, "structure_is_from": "the Materials Project"}, {"formula": "BaGa2", "space_group": "P6/mmm", "share_of_atoms": 0.321, "formation_energy_eV_per_atom": -0.577, "structure_is_from": "the Materials Project"}, {"formula": "BaZn13", "space_group": "Fm-3c", "share_of_atoms": 0.062, "formation_energy_eV_per_atom": -0.216, "structure_is_from": "the Materials Project"}], "energy_above_that_mixture_meV_per_atom": 91}, "notes_on_the_results": {"notes": ["No lower state came from starting with parallel spins."]}, "run_times": {"relaxation_and_ground_state": ["The learned potential PET-MAD, first guess at the structure, which DFT may not use (14 atoms): 11 s on 4 vCPUs (Intel Xeon).", "r²SCAN single point, 2 runs (14 atoms): 17 s (120 k-points, light settings) and 21 s (40 k-points, spin-polarised) on 4 vCPUs (AMD EPYC).", "r²SCAN single point, 3 runs (14 atoms): from 11 s (120 k-points, spin-polarised, light settings) to 21 s (288 k-points) on 16 vCPUs, summing to 45 s.", "r²SCAN relaxation, 2 runs (14 atoms, 6 steps): 24 s (135 k-points) and 30 s (288 k-points) on 16 vCPUs (AMD EPYC).", "r²SCAN single point with band energies (14 atoms, 160 k-points, bands at 225 k-points): 24 s on 16 vCPUs (AMD EPYC).", "Together these used 36 vCPU-minutes."]}}